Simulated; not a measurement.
{"formula": "InRhF6", "space_group": "R-3", "property": "effective masses", "method": {"name": "r²SCAN without spin–orbit coupling or phonons, as the bare bands' conductivity masses, averaged over each edge's carriers at 300 K", "program": "The DFT code and BoltzTraP2 26.3.1"}, "notes": ["A carrier's mass is the harmonic mean over directions.", "The distance to the next band is the least at one k-point, among the states within 0.1 eV of the edge.", "Spin–orbit coupling on its heavy atoms can change the masses markedly.", "Coordinates of k are in the reciprocal axes of the conventional cell.", "The remaining notes are on the crystal's structure and ground state.", "In our tests on compounds of Rh, Ir, Pd, Pt or Au with oxygen or a halogen, the gap in r²SCAN was typically 30 to 50% narrower than HSE06's, which may itself be too wide."], "caution": "Some of these results are doubtful; see the notes after them.", "values": {"electron_mass_mₑ": 2.2, "electron_masses_by_direction_mₑ": {"in the ab plane": 2.8, "along c": 1.5}, "electron_density_of_states_mass_mₑ": 4.9, "effective_density_of_conduction_states_at_300_K_per_cm3": 2.7e+20, "conduction_bottom_at": "zone-boundary point k = (0, 0.5, 1)", "distance_to_the_next_conduction_band_eV": 0.56, "hole_mass_mₑ": 12, "hole_masses_by_direction_mₑ": {"in the ab plane": 16, "along c": 8.7}, "hole_density_of_states_mass_mₑ": 19, "effective_density_of_valence_states_at_300_K_per_cm3": 2e+21, "valence_top_at": "zone-boundary point k = (0, 0.5, 1)", "distance_to_the_next_valence_band_eV": 0.0}, "structure": {"cell": {"a": 5.056, "c": 14.168}, "sites": [["In", "3a", 0, 0, 0], ["Rh", "3b", 0, 0, 0.5], ["F", "18f", 0.0122, 0.3526, 0.2483]], "relaxed_in": "r²SCAN", "starting_structure": "a calculated one, made by putting other elements into a structure from the Materials Project or the Crystallography Open Database and relaxing it with the learned potential PET-OMat"}, "ground_state": {"method": "r²SCAN", "program": "dft", "energy_above_hull_meV_per_atom": 19, "magnetic_order": "none"}, "notes_on_the_results": {"notes": ["With spin–orbit coupling the valence top is at Γ, so the holes' masses may differ from these.", "The gap of these bands, 2.20 eV, is well under HSE06's with spin–orbit coupling, 3.95, but HSE06 can overstate the gaps of such compounds, so either may be the nearer."], "on_the_method": {"known_error": "We have no test on bands as narrow as its holes', whose masses depend strongly on the functional, and whose real carriers often hop as small polarons."}}, "run_times": {"this_property": ["r²SCAN single point with band energies, 2 runs (8 atoms, 98 k-points): 8 s (bands at 78 k-points) and 19 s (bands at 240 k-points) on 4 vCPUs (AMD EPYC).", "r²SCAN single point with band energies, 3 runs (8 atoms, 98 k-points): from 7 s (bands at 280 k-points) to 8 s (bands at 320 k-points) on 16 vCPUs (AMD EPYC), summing to 22 s.", "BoltzTraP2, band interpolation and Boltzmann transport (8 atoms, 5 bands, 578 irreducible k-points): 8 s on 4 vCPUs (AMD EPYC).", "Together these used 8.2 vCPU-minutes."]}}